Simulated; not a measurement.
{"formula": "Y2FeCo3Si4", "space_group": "P-4m2", "property": "relaxed structure and formation energy", "method": {"name": "r²SCAN", "program": "dft", "known_error": "On alloys and other crystals with few anions or none in our tests, it missed measured formation enthalpies by 0.05 eV per atom and volumes by 1.5% on average. Its competing phases and elements may have used any of our builds. Put on one zero, their energies agreed within 0.13 meV per atom in nine of ten, but about one magnetic run in fifty ended in another state."}, "notes": ["A learned potential took the relaxation's first steps, and DFT finished it. No distortion of lower symmetry was looked for, except any that an order of spins or orbitals brings, so the crystal may be unstable against one.", "The hull is built from a list of measured and predicted phases of these elements, in the same method. Most of those were relaxed by a learned potential and then loosely by DFT, which in a few left the potential's cell as it was.", "In our tests the cohesive energies of 22 transition metals missed by 0.4 eV per atom on average, and a compound carries its elements' errors in proportion.", "The states at the Fermi level are averaged over about 0.1 eV.", "A label such as Co1 counts that element's sites, in the structure's order.", "Our list of phases has no other structure of this formula, so none was compared.", "r²SCAN puts the magnetic metals Cr, Fe and Co too low in energy beside many of their compounds, so one that has been made can seem unstable, most of all where that element is among its competing phases. In our tests, the formation energies of CoSb, Co₂P, Zr₂Co, HfCo₂, FeGe, FeSi and Cr₃Si lay about 0.1 to 0.2 eV per atom above measured ones, but those of Pt's alloys with Cr or Fe (CrPt₃, FePt, FePt₃ and Fe₃Pt) lay about as far below.", "This is the lowest state found from 11 collinear starts."], "structure": {"cell": {"a": 3.881, "c": 9.635}, "sites": [["Y", "2g", 0, 0.5, 0.2472], ["Fe", "1a", 0, 0, 0], ["Co", "1b", 0.5, 0.5, 0], ["Co", "1c", 0.5, 0.5, 0.5], ["Co", "1d", 0, 0, 0.5], ["Si", "2g", 0, 0.5, 0.6205], ["Si", "2g", 0, 0.5, 0.8836]], "relaxed_in": "r²SCAN", "before_relaxation": {"source": "a guess, made by putting other elements into another crystal's structure, and relaxing or resizing it with learned potentials", "space_group": "P-4m2", "cell": {"a": 3.876, "c": 9.671}, "sites": [["Y", "2g", 0, 0.5, 0.2486], ["Fe", "1a", 0, 0, 0], ["Co", "1b", 0.5, 0.5, 0], ["Co", "1c", 0.5, 0.5, 0.5], ["Co", "1d", 0, 0, 0.5], ["Si", "2g", 0, 0.5, 0.6199], ["Si", "2g", 0, 0.5, 0.8822]]}}, "values": {"formation_energy_eV_per_atom": -0.705, "energy_above_hull_meV_per_atom": 10, "cohesive_energy_eV_per_atom": 5.28, "band_gap_eV": 0.0, "states_at_fermi_level_per_eV_per_atom": 0.44, "unenhanced_sommerfeld_coefficient_mJ_per_K2_per_mol_of_atoms": 1.03, "density_g_per_cm3": 5.98, "volume_Å3_per_atom": 14.51, "magnetic_order": "none", "dimensions_of_bonding": 3, "is_polar": false, "nearest_neighbours_Å": {"Co–Si": 2.24, "Fe–Si": 2.24, "Y–Si": 3.02}, "neighbours": {"Y": "8 Si (4 at 3.02 and 4 at 3.03 Å), 2 Fe at 3.07 Å and 6 Co (2 at 3.07 and 4 at 3.11 Å) [2 more Si at 3.50 to 3.60 Å]", "Fe": "4 Si at 2.24 Å, 4 Co at 2.74 Å and 4 Y at 3.07 Å", "Co1": "4 Si at 2.24 Å, 4 Fe at 2.74 Å and 4 Y at 3.07 Å", "Co2 and Co3": "4 Si at 2.26 Å, 4 Co at 2.74 Å and 4 Y at 3.11 Å", "Si1": "4 Co at 2.26 Å, 1 Si at 2.53 Å and 4 Y at 3.03 Å [1 more Y at 3.60 Å]", "Si2": "2 Fe at 2.24 Å, 2 Co at 2.24 Å, 1 Si at 2.53 Å and 4 Y at 3.02 Å [1 more Y at 3.50 Å]"}, "shortest_distances_of_other_pairs_Å": {"Y–Y": 3.88, "Fe–Fe": 3.88}, "lowest_mixture_of_other_formulas": [{"formula": "YCo2Si2", "space_group": "I4/mmm", "share_of_atoms": 0.75, "formation_energy_eV_per_atom": -0.76, "structure_is_from": "the Materials Project"}, {"formula": "YFe2Si2", "space_group": "I4/mmm", "share_of_atoms": 0.25, "formation_energy_eV_per_atom": -0.578, "structure_is_from": "the Materials Project"}], "energy_above_that_mixture_meV_per_atom": 10}, "notes_on_the_results": {"notes": ["The formation energy is relative to hcp Y (ferromagnetic in r²SCAN, unlike the real metal; the moments lower that metal by about 40 meV per Y atom), ferromagnetic bcc Fe, ferromagnetic fcc Co (lower in r²SCAN than its usual form) and diamond Si.", "The relaxed crystal is itself among the listed phases, one built by analogy with a form of Nd₂FeCo₃Si₄."]}, "run_times": {"relaxation_and_ground_state": ["The learned potential PET-OMat, first guess at the structure, which DFT may not use (10 atoms): 8 s on 4 vCPUs (AMD EPYC).", "r²SCAN single point, 3 runs (10 atoms, spin-polarised): from 2.6 min (72 k-points) to 6.0 min (256 k-points, light settings) on 4 vCPUs (AMD EPYC), summing to 13 min.", "r²SCAN relaxation, 2 runs (10 atoms, 256 k-points, spin-polarised): 34 s (7 steps) and 45 s (9 steps) on 16 vCPUs (AMD EPYC).", "r²SCAN single point, 8 runs (10 atoms): from 15 s (294 k-points, light settings) to 62 s (294 k-points, spin-polarised, light settings) on 4 vCPUs (AMD EPYC), summing to 4.0 min.", "r²SCAN single point, 4 runs (20 atoms, spin-polarised, light settings): from 27 s (144 k-points) to 65 s (150 k-points) on 16 vCPUs (AMD EPYC), summing to 2.8 min.", "r²SCAN relaxation, with its SCF unconverged (20 atoms, 128 k-points, spin-polarised, 3 steps): 8.0 min on 16 vCPUs (AMD EPYC).", "r²SCAN relaxation (20 atoms, 128 k-points, spin-polarised, 12 steps): 56 min on 16 vCPUs (AMD EPYC).", "r²SCAN single point, 6 runs (10 atoms, spin-polarised): from 24 s (294 k-points, light settings) to 89 s (588 k-points) on 4 vCPUs (AMD EPYC), summing to 6.2 min.", "r²SCAN single point, 7 runs (20 atoms, spin-polarised): from 24 s (147 k-points, light settings) to 76 s (294 k-points) on 16 vCPUs (AMD EPYC), summing to 4.7 min.", "r²SCAN relaxation, 4 runs (20 atoms, spin-polarised): from 83 s (128 k-points, 8 steps) to 1.8 min (135 k-points, 9 steps) on 16 vCPUs (AMD EPYC), summing to 6.3 min.", "r²SCAN single point with band energies (10 atoms, 294 k-points, bands at 160 k-points): 11 s on 16 vCPUs (AMD EPYC).", "Together these used 23 vCPU-hours."]}}